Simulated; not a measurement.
{"layers_of": "dmbd", "formula": "C6H10", "series": "Only the coverage changes.", "abbreviations": {"dmbd": "2,3-dimethylbutadiene, C6H10"}, "face": "Ru(10-11)", "about": "Part of a network of reactions for the thermal atomic layer deposition of Ru on itself. The slab was cut from the crystal at rev-vdW-DF2's lattice (a = 2.711, c = 4.276 Å), and is 6.5 Å thick, with its lowest 50% of atoms held. In rev-vdW-DF2 its surface energy is 10% above that of the lowest face that was tried, (0001). In rev-vdW-DF2's tests of this slab with Cl, CO and an adatom, a finer k-mesh than the energies' moved an energy of adsorption by up to 0.02 eV (1.0%), a wider cell (where the site was the same) by 0.008 eV (0.4%), and more held layers by 0.09 eV (4.8%), where the percentages are of those energies' mean size.", "method": "Plane-wave PAW DFT in our DFT code. rev-vdW-DF2 made the structures and vibrations, from starts that learned potentials proposed, and r²SCAN+rVV10, optB88-vdW and RPBE are single points on those structures. optB88-vdW is close kin to rev-vdW-DF2, so their agreement shows little. RPBE has no dispersion, so it binds large fragments too weakly, to the slab and to each other. A star marks what is adsorbed. Energies are electronic, with no zero-point energy unless they say so. PET-MAD ran with D3 dispersion. The slab is Ru96, with its lowest 48 atoms held, in a cell of 1.59 nm² by 25 Å, with a dipole correction. Its k-mesh is 2×2 shifted for structures and 2×2 shifted for energies, which are extrapolated from a Gaussian smearing of 0.2 eV. Each energy had a search for lower electronic states. rev-vdW-DF2's also tested for a magnet, and the other methods have spin only where it found one. Each layer is the lowest that was found with every copy whole and touching the slab, and with no atom of the slab over about 1.8 Å from its site. It has to repeat with the cell, so an order that doesn't fit is missed. Copies may not come within bonding distance, of about 1.25 single bonds, except by metal, Si or B atoms, or as bare P. Nothing here tests a layer against breaking up, or against a compound of the film. The cell holds only a few copies, and some counts can't pack evenly in it. So where the binding jumps, and by how much, depends on the cell as well as on the ligand. ", "known_errors": ["Against 9 binding energies of H, O and small molecules on Ru, Rh and Ir, derived from measurements, the mean absolute error was 0.33 eV (29% of the mean size) in rev-vdW-DF2, 0.49 (43%) in r²SCAN+rVV10, 0.33 (29%) in optB88-vdW and 0.29 (25%) in RPBE. In rev-vdW-DF2, all of them were too strong. RPBE's error is mostly that of NH₃ and two alkanes, which it binds too weakly or not at all. In rev-vdW-DF2, 7 differences between them of over 0.2 eV (0.61 on average) were 25% off, and 100% had the right sign. So rev-vdW-DF2 missed our pass mark (0.2 eV and 25%, with differences under 50% off and 85% right in sign). Trends between faces are barely tested. No measured case had a halogen, a precursor or a large ligand, or was on Mo or a compound.", "Against the 7 densest layers seen in vacuum on Ru and Rh, the mean absolute error was 0.10 of a layer (17% of the mean size) in rev-vdW-DF2, 0.14 (23%) in r²SCAN+rVV10, 0.10 (17%) in optB88-vdW and 0.08 (14%) in RPBE. Ours end where one more molecule binds by under 30 kT, partly at assumed temperatures, and Cl's and Br's were 56% and 31% too dense in rev-vdW-DF2, though slow sticking may limit the measured ones. Against 2 measured falls of binding with coverage on Ru, the mean absolute error was 0.18 eV (41% of the mean size) in rev-vdW-DF2, 0.15 (34%) in r²SCAN+rVV10, 0.18 (40%) in optB88-vdW and 0.07 (16%) in RPBE. So rev-vdW-DF2 met our pass mark (20% in the layers, and 0.2 eV and 50% in the falls). No measured case was of a large ligand, or on Mo or a compound.", "For 42 random fragments and faces, a search twice as long from another seed differed by 0.010 eV a copy on average over 216 counts (4% of their mean change with coverage), and 0.24 at worst, where no atom of the slab had moved by over 0.8 Å. Where one had, it was 0.037 eV a copy on average over 69 counts (11% of their mean change with coverage), and 0.23 at worst.", "In 54 random cases with no spin in the narrower cells, VASP's r²SCAN+rVV10 gave the changes in a copy's mean energy with coverage within 0.011 eV of this program's on average (2.4% of their mean size), and 0.05 eV at worst."], "search": "At each count the learned potential PET-MAD began 64 to 96 relaxations, of ordered and random arrangements and of changes to the lowest. Another learned potential also ranked the lowest, with short anneals. DFT relaxed up to 5 of each count, and a lower one may exist.", "reaction": "dmbd(g) → dmbd*", "how_to_read": "A further copy's energy is the mean for those added since the row before. Structures have z from the clean slab's highest atom, and leave out H. Distances between copies leave out H.", "clean_face_in_rev-vdW-DF2": {"sides_Å": [[12.7, 0.0], [-2.29, 12.49]], "repeats_of_its_smallest_cell": 12, "work_function_eV": 5.2, "highest_atoms_Å": "Ru 9.62 9.63 -2.27; Ru 3.27 9.63 -2.27; Ru 7.88 7.54 -2.27; Ru 1.53 7.54 -2.27; Ru 6.15 5.46 -2.27; Ru 10.76 3.38 -2.27; Ru -0.20 5.46 -2.27; Ru 4.41 3.38 -2.27; Ru 9.03 1.30 -2.27; Ru 2.68 1.30 -2.27; Ru 5.00 11.71 -2.27; Ru -1.34 11.71 -2.27; Ru 10.48 7.14 -1.95; Ru 4.13 7.14 -1.95; Ru 8.74 5.06 -1.95; Ru 2.39 5.06 -1.95; Ru 7.01 2.98 -1.95; Ru 11.62 0.90 -1.95; Ru 0.66 2.98 -1.95; Ru 5.27 0.90 -1.95; Ru 7.60 11.31 -1.95; Ru 1.25 11.31 -1.95; Ru 5.87 9.23 -1.95; Ru -0.48 9.23 -1.95; Ru 7.91 9.29 -0.28; Ru 1.56 9.29 -0.28; Ru 6.17 7.21 -0.28; Ru -0.18 7.21 -0.28; Ru 4.44 5.12 -0.28; Ru 9.05 3.04 -0.28; Ru 10.79 5.12 -0.28; Ru 2.70 3.04 -0.28; Ru 7.32 0.96 -0.28; Ru 0.97 0.96 -0.28; Ru 3.29 11.37 -0.28; Ru 9.64 11.37 -0.28; Ru 10.48 8.91 0.00; Ru 4.13 8.91 0.00; Ru 8.74 6.83 0.00; Ru 2.39 6.83 0.00; Ru 7.01 4.74 0.00; Ru 11.62 2.66 0.00; Ru 0.66 4.74 0.00; Ru 5.27 2.66 0.00; Ru 9.89 0.58 0.00; Ru 3.54 0.58 0.00; Ru 5.86 10.99 0.00; Ru -0.49 10.99 0.00"}, "layers": [{"copies": 1, "per_nm²": 0.6, "each_further_copy_eV": {"rev-vdW-DF2": -2.75, "r²SCAN+rVV10": -3.14, "optB88-vdW": -2.62, "RPBE": -1.06, "range": "2.08 eV, 87% of their mean size (0.52 eV without RPBE)", "signs": "agree"}, "in_rev-vdW-DF2": {"copies_by_their_bonds": {"C to 1 Ru (×2); C to 2 Ru (×2)": 1}, "bonds_to_the_slab_Å": {"C–Ru": "2.19 to 2.41"}, "mean_bader_charge_e": -0.4, "work_function_eV": 4.58, "largest_move_of_a_slab_atom_Å": 0.12, "structure_Å": "C 6.24 1.65 1.80; C 5.85 2.99 2.21; C 4.64 3.09 3.11; C 6.80 4.12 2.21; C 8.18 3.97 1.80; C 6.48 5.30 3.11"}}, {"copies": 2, "per_nm²": 1.3, "each_further_copy_eV": {"rev-vdW-DF2": -2.55, "r²SCAN+rVV10": -3.04, "optB88-vdW": -2.28, "RPBE": -0.5, "range": "2.54 eV, 121% of their mean size (0.76 eV without RPBE)", "signs": "agree"}, "mean_of_all_copies_eV": {"rev-vdW-DF2": -2.65, "r²SCAN+rVV10": -3.09, "optB88-vdW": -2.45, "RPBE": -0.78}, "in_rev-vdW-DF2": {"copies_by_their_bonds": {"C to 1 Ru (×2); C to 2 Ru; C to 3 Ru": 2}, "bonds_to_the_slab_Å": {"C–Ru": "2.19 to 2.41"}, "to_the_nearest_other_copy_Å": "5.98", "mean_bader_charge_e": -0.54, "work_function_eV": 3.98, "largest_move_of_a_slab_atom_Å": 0.13, "structure_Å": "C -1.20 9.95 1.92; C 0.21 10.29 2.12; C 0.47 11.50 3.00; C 1.31 9.33 1.96; C 1.07 7.93 1.56; C 2.57 9.56 2.77; C 6.30 3.71 1.92; C 7.70 4.04 2.12; C 7.97 5.25 2.99; C 8.81 3.08 1.96; C 8.56 1.69 1.57; C 10.06 3.31 2.77"}}, {"copies": 3, "per_nm²": 1.9, "each_further_copy_eV": {"rev-vdW-DF2": -2.47, "r²SCAN+rVV10": -2.72, "optB88-vdW": -2.51, "RPBE": -0.78, "range": "1.94 eV, 92% of their mean size (0.25 eV without RPBE)", "signs": "agree"}, "mean_of_all_copies_eV": {"rev-vdW-DF2": -2.59, "r²SCAN+rVV10": -2.97, "optB88-vdW": -2.47, "RPBE": -0.78}, "in_rev-vdW-DF2": {"copies_by_their_bonds": {"C to 1 Ru (×2); C to 2 Ru (×2)": 3}, "bonds_to_the_slab_Å": {"C–Ru": "2.17 to 2.42"}, "to_the_nearest_other_copy_Å": "3.43 to 3.44", "mean_bader_charge_e": -0.5, "work_function_eV": 3.81, "largest_move_of_a_slab_atom_Å": 0.14, "structure_Å": "C -0.05 1.59 1.75; C -0.42 2.91 2.22; C -1.54 2.94 3.24; C 0.53 4.05 2.22; C 1.90 3.93 1.76; C 0.29 5.15 3.24; C 6.34 1.61 1.77; C 5.92 2.93 2.22; C 4.82 2.92 3.26; C 6.82 4.10 2.20; C 8.21 4.01 1.78; C 6.47 5.27 3.10; C -1.28 7.87 1.78; C -1.62 9.21 2.20; C -2.83 9.35 3.10; C -0.63 10.30 2.22; C 0.74 10.13 1.77; C -0.82 11.39 3.26"}}, {"copies": 4, "per_nm²": 2.5, "each_further_copy_eV": {"rev-vdW-DF2": -2.3, "r²SCAN+rVV10": -2.64, "optB88-vdW": -2.18, "RPBE": -0.23, "range": "2.41 eV, 131% of their mean size (0.46 eV without RPBE)", "signs": "agree"}, "mean_of_all_copies_eV": {"rev-vdW-DF2": -2.52, "r²SCAN+rVV10": -2.88, "optB88-vdW": -2.4, "RPBE": -0.64}, "in_rev-vdW-DF2": {"copies_by_their_bonds": {"C to 1 Ru (×2); C to 2 Ru (×2)": 4}, "bonds_to_the_slab_Å": {"C–Ru": "2.17 to 2.35"}, "to_the_nearest_other_copy_Å": "3.43", "mean_bader_charge_e": -0.53, "work_function_eV": 3.54, "largest_move_of_a_slab_atom_Å": 0.14, "structure_Å": "C -0.04 1.58 1.74; C -0.41 2.90 2.22; C -1.52 2.92 3.25; C 0.54 4.04 2.22; C 1.90 3.92 1.75; C 0.30 5.13 3.25; C 5.17 7.83 1.75; C 4.80 9.15 2.22; C 3.69 9.17 3.25; C 5.75 10.28 2.22; C 7.11 10.16 1.75; C 5.52 11.37 3.25; C -1.18 7.83 1.75; C -1.54 9.16 2.22; C -2.66 9.19 3.25; C -0.59 10.29 2.22; C 0.77 10.17 1.74; C -0.81 11.38 3.25; C 8.26 3.92 1.74; C 6.90 4.04 2.22; C 6.68 5.13 3.25; C 5.95 2.91 2.22; C 6.31 1.59 1.75; C 4.83 2.94 3.25"}}, {"copies": 5, "per_nm²": 3.2, "each_further_copy_eV": {"rev-vdW-DF2": 0.31, "r²SCAN+rVV10": 0.02, "optB88-vdW": 0.35, "RPBE": 2.69, "range": "2.67 eV, 317% of their mean size (0.33 eV without RPBE)", "signs": "too near zero to tell"}, "mean_of_all_copies_eV": {"rev-vdW-DF2": -1.95, "r²SCAN+rVV10": -2.3, "optB88-vdW": -1.85, "RPBE": 0.03}, "in_rev-vdW-DF2": {"copies_by_their_bonds": {"C to 1 Ru (×2); C to 2 Ru (×2); H to 1 Ru": 2, "C to 1 Ru (×2); C to 2 Ru (×2); H to 1 Ru (×2)": 1, "C to 1 Ru; C to 2 Ru; H to 1 Ru (×2)": 1, "C to 1 Ru (×2); C to 2 Ru": 1}, "bonds_to_the_slab_Å": {"C–Ru": "2.13 to 2.49", "H–Ru": "1.89 to 2.01"}, "to_the_nearest_other_copy_Å": "3.17 to 3.39", "mean_bader_charge_e": -0.53, "work_function_eV": 3.41, "largest_move_of_a_slab_atom_Å": 0.2, "structure_Å": "C 11.58 7.66 1.71; C 10.26 7.87 2.26; C 10.18 8.80 3.45; C 9.23 6.82 2.21; C 9.52 5.51 1.66; C 8.13 6.85 3.25; C 0.67 10.27 1.87; C 0.37 11.63 2.26; C -0.76 11.77 3.27; C 1.38 12.68 2.24; C 2.68 12.41 1.67; C 1.32 13.78 3.28; C 6.40 3.63 1.83; C 5.78 4.35 2.99; C 6.25 3.80 4.32; C 4.93 5.40 2.89; C 4.67 6.12 1.61; C 4.33 6.07 4.11; C 0.09 1.73 1.74; C -0.29 3.04 2.23; C -1.38 3.06 3.28; C 0.66 4.16 2.23; C 2.00 4.02 1.71; C 0.51 5.24 3.29; C 6.81 9.59 1.72; C 6.05 10.66 2.36; C 4.90 10.22 3.24; C 6.61 11.96 2.45; C 7.99 12.25 2.11; C 5.92 13.02 3.27"}}, {"copies": 6, "per_nm²": 3.8, "each_further_copy_eV": {"rev-vdW-DF2": 0.45, "r²SCAN+rVV10": 0.15, "optB88-vdW": 0.45, "RPBE": 2.95, "range": "2.80 eV, 280% of their mean size (0.30 eV without RPBE)", "signs": "agree"}, "mean_of_all_copies_eV": {"rev-vdW-DF2": -1.55, "r²SCAN+rVV10": -1.89, "optB88-vdW": -1.47, "RPBE": 0.51}, "in_rev-vdW-DF2": {"copies_by_their_bonds": {"C to 1 Ru (×2); C to 2 Ru": 2, "C to 1 Ru (×2); C to 2 Ru (×2); H to 1 Ru (×2)": 2, "C to 2 Ru; C to 3 Ru; H to 1 Ru": 1, "C to 1 Ru; C to 3 Ru; H to 1 Ru (×2)": 1}, "bonds_to_the_slab_Å": {"C–Ru": "2.12 to 2.40", "H–Ru": "1.86 to 2.01"}, "to_the_nearest_other_copy_Å": "3.03 to 3.25", "mean_bader_charge_e": -0.54, "work_function_eV": 3.17, "largest_move_of_a_slab_atom_Å": 0.24, "structure_Å": "C -0.98 3.17 2.17; C -0.27 4.29 2.73; C -0.92 5.09 3.83; C 1.08 4.55 2.44; C 1.86 3.54 1.73; C 1.83 5.54 3.30; C 5.39 4.26 1.63; C 6.13 4.40 2.92; C 5.44 4.93 4.14; C 7.37 3.83 2.96; C 7.81 3.19 1.69; C 8.12 3.69 4.26; C 1.95 -1.07 2.13; C 2.55 0.16 2.62; C 1.75 0.92 3.65; C 3.92 0.46 2.46; C 4.78 -0.48 1.76; C 4.58 1.46 3.37; C 9.24 -2.50 1.74; C 8.94 -1.16 2.20; C 7.80 -1.03 3.19; C 9.96 -0.12 2.27; C 11.27 -0.30 1.68; C 9.90 0.76 3.50; C 2.46 8.53 1.62; C 3.05 8.77 2.98; C 2.17 9.27 4.10; C 4.32 8.33 3.14; C 4.89 7.66 1.93; C 5.03 8.36 4.47; C 9.75 5.79 1.69; C 9.40 7.09 2.20; C 8.31 7.11 3.24; C 10.38 8.19 2.27; C 11.72 8.05 1.74; C 10.22 9.13 3.46"}}], "denser_layers": "With 7 copies PET-MAD's relaxations left no such layer: two copies came within bonding distance (53 starts); a copy rose out of contact with the slab (11 starts). DFT didn't try that count. So the last row is where the search ended, and a real layer may saturate before or after it.", "whether_the_methods_agree_on_further_copies": {"margin_eV": 0.05, "on_each_member's_sign": {"agree": 5, "disagree": 0, "too_close_to_tell": 1}, "on_each_pair's_order": {"agree": 14, "disagree": 1}}, "run_times": ["a search for a fragment's layers with the learned potential PET-MAD (208 atoms): 4,241 s on 16 vCPUs (Intel Xeon).", "anneals by molecular dynamics, and relaxations with a learned potential, and not DFT, 6 runs (112 to 192 atoms): 109 to 142 s each on one shared H100.", "relaxations with a learned potential, and not DFT, 6 runs (112 to 192 atoms): 2 to 3 s each on one shared H100.", "rev-vdW-DF2 relaxation of a slab in our DFT code, 27 runs (96 to 192 atoms): 107 to 1,691 s each on 16 vCPUs (AMD EPYC, Intel Xeon).", "rev-vdW-DF2 single point on a slab in our DFT code, with a search for lower electronic states, 8 runs (96 to 192 atoms): 45 to 1,250 s each on 16 vCPUs (AMD EPYC, Intel Xeon).", "r²SCAN+rVV10 single point on a slab in our DFT code, with a search for lower electronic states, 7 runs (96 to 192 atoms): 267 to 569 s each on 16 vCPUs (AMD EPYC, Intel Xeon).", "optB88-vdW single point on a slab in our DFT code, with a search for lower electronic states, 7 runs (96 to 192 atoms): 58 to 222 s each on 16 vCPUs (AMD EPYC, Intel Xeon).", "RPBE single point on a slab in our DFT code, with a search for lower electronic states, 7 runs (96 to 192 atoms): 39 to 234 s each on 16 vCPUs (AMD EPYC, Intel Xeon)."]}